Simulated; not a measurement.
{"formula": "ZrTiFe", "space_group": "Imma", "property": "optical response and colour of a metal", "method": {"name": "r²SCAN", "program": "dft", "known_error": "In our tests on 21 metals, its reflectance near 633 nm missed the measured one by 4 percentage points in the median, but by 19 to 28 in copper, TiN and AuAl₂, and in an earlier test by 38 in VN."}, "notes": ["The spectrum is that of independent particles, without local fields or spin–orbit coupling. The free electrons' damping isn't calculated, but taken as 0.1 eV. The transitions between bands are smeared by 0.1 eV, and their lifetimes, which would smooth peaks and dips, are left out.", "A reflectance is a flat surface's at normal incidence, and the colour is that of its mirror reflection in daylight. They and ε are means over polarisations. The film is free-standing and has that mean ε, and the sunlight is AM1.5G. The sphere is far smaller than the wavelength, and a value for a range is a mean over photon energy.", "These are the figures of the magnetic order that is given, and can change much with that order. The plasma energy and colour can be far off if the moments are false.", "The lowest plasmon is taken as the first energy at which ε₁ rises through zero with an ε₂ under 2, or under 5 if that zero is sharp. The strongest peak of energy loss can lie far higher. Over 8 eV ε₁ often grazes zero, so the plasmon can be many eV wide, and another zero could have counted. Its energy hasn't been tested against measurement.", "The remaining notes are on the crystal's structure and ground state.", "r²SCAN puts the magnetic metals Cr, Fe and Co too low in energy beside many of their compounds, so one that has been made can seem unstable, most of all where that element is among its competing phases.", "r²SCAN can give a metal moments that are too large, or that the real one lacks, and can choose the wrong order."], "structure": {"cell": {"a": 5.209, "b": 5.462, "c": 7.126}, "sites": [["Zr", "4e", 0, 0.25, 0.6178], ["Ti", "4a", 0, 0, 0], ["Fe", "4c", 0.25, 0.25, 0.25]], "relaxed_in": "r²SCAN", "starting_structure": "a calculated one from the Alexandria database"}, "values": {"unscreened_plasma_energy_of_free_electrons_eV": 2.85, "least_unscreened_plasma_energy_over_polarisations_eV": 2.45, "polarisation_of_plasmon_and_onset": "along a", "lowest_plasmon_eV": 9.13, "interband_onset_eV": null, "reflectance_percent": {"450 nm": 53, "550 nm": 60, "633 nm": 60, "650 nm": 60}, "permittivity_at_633_nm": {"ε1": -1.4, "ε2": 28}, "interband_ε2": {"0.5 eV": 63, "0.75 eV": 60, "1 eV": 46, "1.25 eV": 35, "1.5 eV": 32, "2 eV": 27, "3 eV": 15, "5 eV": 11}, "plasmonic_quality_−ε1/ε2_at_633_nm": 0.05, "colour_CIELAB": {"L*": 82, "a*": -2, "b*": 6, "C*": 6}, "sunlight_absorbed_by_an_opaque_piece_percent": 40, "daylight_through_a_10_nm_film_percent": 18, "width_of_hyperbolic_range_eV": 0.0, "absorption_of_a_small_sphere_in_water_um2_per_um3": {"400 to 700 nm": 14, "700 to 1350 nm": 4.0}, "mean_interband_ε2_from_800_to_2500_nm": 46}, "ground_state": {"method": "r²SCAN", "program": "dft", "energy_above_hull_meV_per_atom": 42, "magnetic_order": "ferrimagnetic"}, "notes_on_the_results": {"notes": ["The free electrons' plasma energy is 2.85 eV (3.3 along a, 2.7 along b and 2.4 along c). The plasmon is given for light polarised along a, where the crystal conducts best. That polarisation's ε₁ first rises through zero at 0.55 eV, but with an ε₂ of 79 that is too damped to count as a plasmon. The lowest zero that is sharp, or has little loss, is the plasmon at 9.13 eV.", "For light polarised along a, the ε₂ of the transitions between bands is already over 1 at 0.3 eV, the lowest energy that is looked at, so no onset is given. A clear window, in which it stays under 1 just above the plasmon, is looked for only where the plasmon lies under 5 eV.", "At 633 nm, by axis, ε is −4.8 + 29i along a, 0.77 + 27i along b and −0.11 + 28i along c. Depending on the polarisation, it reflects 62% along a, 58% along b and 59% along c, a contrast of 4 points.", "The absorption of a small sphere of it in water has no strong, clear peak between 0.5 and 5 eV, but rises to 51 μm² per μm³ by 5 eV. The sphere's plasmon needs ε₁ near −3.5 and a small ε₂.", "From 0.66 eV to 1.43 eV, ε₁ is negative for one polarisation and positive for another, and that is the widest of several such stretches. But to count as hyperbolic it has to be larger in size than ε₂ in both, and no such range is 0.05 eV wide. Within that stretch it comes nearest at 0.84 eV, where ε is −8.9 + 55i along a, 1.4 + 54i along b and 18 + 49i along c."]}, "run_times": {"this_property": ["r²SCAN single point with independent-particle optics (6 atoms, 1,024 k-points, 103 bands, k·p interpolation between the k-points, spin-polarised): 64 s on 16 vCPUs (AMD EPYC)."]}}